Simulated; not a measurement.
{"formula": "CaRuIn5", "space_group": "P4/mmm", "property": "plasma frequency and Fermi velocity", "method": {"name": "r²SCAN", "program": "The DFT code and BoltzTraP2 26.3.1", "known_error": "In our tests on 28 metals, its plasma frequencies missed the measured ones by 13% in the median and were mostly too high, most of all in the magnets Fe and FeSn, at 1.7 and 2.6 times the measured."}, "notes": ["BoltzTraP2 interpolated the bands from 784 irreducible k-points. The sums over the Fermi surface are at 300 K, without spin–orbit coupling. The plasma frequency is Drude's, unscreened. All electrons are taken to have one mean free path λ, which isn't calculated. Correlations that make electrons heavier are left out."], "structure": {"cell": {"a": 4.66, "c": 7.509}, "sites": [["Ca", "1a", 0, 0, 0], ["Ru", "1b", 0, 0, 0.5], ["In", "1c", 0.5, 0.5, 0], ["In", "4i", 0, 0.5, 0.3037]], "relaxed_in": "r²SCAN", "starting_structure": "a calculated one from the Alexandria database"}, "values": {"plasma_frequency_eV": 4.32, "rms_fermi_velocity_1e5_m_per_s": 6.18, "resistivity_times_mean_free_path_1e-16_ohm_m2": 18.0, "lowest_plasma_frequency_eV": 4.3, "highest_plasma_frequency_eV": 4.33, "resistivity_times_mean_free_path_along_best_axis_1e-16_ohm_m2": 17.3, "resistivity_times_mean_free_path_along_worst_axis_1e-16_ohm_m2": 19.4}, "ground_state": {"method": "r²SCAN", "program": "dft", "energy_above_hull_meV_per_atom": 79, "magnetic_order": "none"}, "notes_on_the_results": {"notes": ["The plasma frequency is 4.33 eV in the ab plane and 4.30 along c, with a root mean square of 4.32. On their own k-mesh, these sums have 0.44 states per eV and atom at the Fermi level.", "The resistivity times λ is 17.3 × 10⁻¹⁶ Ω m² in the ab plane and 19.4 along c, with a harmonic mean of 18.0."]}, "run_times": {"this_property": ["r²SCAN single point with band energies, 2 runs (7 atoms, 294 k-points): 13 s (bands at 56 k-points) and 15 s (bands at 128 k-points) on 4 vCPUs (AMD EPYC).", "r²SCAN single point with band energies, 5 runs (7 atoms, 294 k-points): from 7 s (bands at 315 k-points) to 12 s (bands at 784 k-points) on 16 vCPUs (AMD EPYC), summing to 50 s.", "BoltzTraP2, band interpolation and Boltzmann transport, 4 runs (7 atoms, 5 bands): from 4 s (56 irreducible k-points) to 8 s (784 irreducible k-points) on 4 vCPUs (AMD EPYC), summing to 23 s.", "Together these used 17 vCPU-minutes."]}}